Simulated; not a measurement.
{"formula": "AgMgMnCl6", "space_group": "P-31c", "property": "plasma frequency and Fermi velocity", "method": {"name": "r²SCAN+U (U = 1.7 eV on Mn)", "program": "The DFT code and BoltzTraP2 26.3.1", "known_error": "In our tests on 28 metals, its plasma frequencies missed the measured ones by 13% in the median and were mostly too high, most of all in the magnets Fe and FeSn, at 1.7 and 2.6 times the measured."}, "notes": ["BoltzTraP2 interpolated the bands from 473 irreducible k-points. The sums over the Fermi surface are at 300 K, without spin–orbit coupling. The plasma frequency is Drude's, unscreened. All electrons are taken to have one mean free path λ, which isn't calculated. Correlations that make electrons heavier are left out.", "These figures depend on the U, and this method can leave a real Mott insulator metallic.", "These are the figures of the magnetic order that is given, and can change much with that order.", "The remaining notes are on the crystal's structure and ground state.", "r²SCAN+U can choose the wrong magnetic order, or give one to a crystal that really has none."], "caution": "Some of these results are doubtful; see the notes after them.", "values": {"plasma_frequency_eV": 0.97, "rms_fermi_velocity_1e5_m_per_s": 1.94, "resistivity_times_mean_free_path_1e-16_ohm_m2": 106, "lowest_plasma_frequency_eV": 0.87, "highest_plasma_frequency_eV": 1.15, "resistivity_times_mean_free_path_along_best_axis_1e-16_ohm_m2": 80.3, "resistivity_times_mean_free_path_along_worst_axis_1e-16_ohm_m2": 126, "spin_polarisation_of_current_percent": 100}, "structure": {"cell": {"a": 6.298, "c": 11.687}, "sites": [["Ag", "2b", 0, 0, 0], ["Mg", "2c", "1/3", "2/3", 0.25], ["Mn", "2d", "2/3", "1/3", 0.25], ["Cl", "12i", 0.0066, 0.3528, 0.6314]], "relaxed_in": "r²SCAN+U (U = 1.7 eV on Mn)", "starting_structure": "a calculated one from the Alexandria database"}, "ground_state": {"method": "r²SCAN+U", "program": "dft", "energy_above_hull_meV_per_atom": 23, "magnetic_order": "ferromagnetic"}, "notes_on_the_results": {"notes": ["The plasma frequency is 0.87 eV in the ab plane and 1.15 along c, with a root mean square of 0.97.", "The resistivity times λ is 126 × 10⁻¹⁶ Ω m² in the ab plane and 80.3 along c, with a harmonic mean of 106.", "The mean plasma frequency is 0.97 eV for the majority spin and 0.00 eV for the minority spin, which add in squares. In these sums the two spins have 0.21 and 0.00 states per eV and atom. With one relaxation time, the current's spin polarisation is 100%, in favour of the majority spin.", "In this method it has few carriers, whose number rests on a slight overlap of the bands, so these figures are only rough.", "The remaining notes are on the crystal's structure and ground state.", "The Mn ions lie on a symmetry axis and, by a rough count from the net moment, may have their d level partly filled. Uniform strains that split it led to no clearly lower state, but no run started from a Jahn–Teller distortion that alternates from ion to ion. So r²SCAN+U could have missed a gap that needs such a distortion, or an order of the orbitals or charges.", "The crystal comes out as a metal with its U, which suits insulators: a U favours moments, and an order of charges or orbitals that would open a gap can be missed."]}, "run_times": {"this_property": ["r²SCAN+U single point with band energies, 8 runs (18 atoms, 320 k-points, spin-polarised): from 17 s (bands at 72 k-points) to 2.2 min (bands at 320 k-points) on 16 vCPUs, summing to 8.3 min.", "BoltzTraP2, band interpolation and Boltzmann transport, 4 runs (18 atoms, 8 bands): from 3 s (35 irreducible k-points) to 5 s (473 irreducible k-points) on 4 vCPUs (AMD EPYC), summing to 15 s.", "Together these used 2.2 vCPU-hours."]}}